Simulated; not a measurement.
{"formula": "Sr3B6O11F2", "space_group": "P2_1", "property": "point defect", "of": {"defect": "S on F's site", "site": ["F", "2a", 0.3722, 0.9209, 0.3884]}, "method": {"name": "r²SCAN supercell at one k-point, searched from several starting structures in PBEsol, relaxed in VASP, given its energies by single points in our DFT code, corrected for its size, and set against HSE06's band edges", "program": "VASP 6.6.1 for the supercells' structures, with our DFT code for their energies, our DFT code for the band edges and the permittivity, and pydefect 0.10.1 for the correction", "known_error": "Twenty-four acceptors' levels were 0.26 eV from measured ones on average, and mostly too deep; formation energies were 0.5 eV off for Schottky and Frenkel pairs, nearly all in halides, and a like calculation of neutral oxygen vacancies was 0.8 eV off. All those tests but the oxygen vacancies' had VASP's energies for the supercells, and not our DFT code's. The cells weren't relaxed again in our DFT code, which would usually change the energies only slightly. A capture's relaxation and emission peak are more sensitive to that."}, "notes": ["The remaining notes are on the crystal's structure and ground state.", "The gap in r²SCAN is typically 20 to 30% too narrow, by our tests."], "values": {"host_band_gap_eV": 7.24, "stable_charges": [3, 2, 1, 0, -1], "transition_levels": [{"charges": "+3/+2", "above_valence_band_eV": null, "below_conduction_band_eV": null}, {"charges": "+2/+1", "above_valence_band_eV": 0.91, "below_conduction_band_eV": 6.33}, {"charges": "+1/0", "above_valence_band_eV": 2.35, "below_conduction_band_eV": 4.89}, {"charges": "0/-1", "above_valence_band_eV": 2.85, "below_conduction_band_eV": 4.39}], "formation_energy_with_fermi_level_at_valence_band_top_eV": {"+3": null, "+2": -1.65, "+1": null, "0": 1.62, "-1": 4.47}, "formation_energy_with_fermi_level_in_mid_gap_eV": 0.85, "growth_for_these_energies": {"favours_the_defect": "most", "chemical_potentials_from_elements_at_0_K_eV": {"S": -0.07, "F": -3.93}, "in_equilibrium_with": ["solid SrF₂ from the Materials Project", "solid SrB₄O₇ from the Materials Project", "solid SrS from the Materials Project", "solid SrSO₄ from the Materials Project"]}, "unpaired_electrons": {"+3": null, "+2": 1, "+1": null, "0": 1, "-1": 0}, "capture_of_a_carrier": {"charge_before": 0, "captures": "electron", "zero_phonon_line_eV": 4.39, "relaxation_energy_eV": 1.26, "mean_phonon_energy_meV": 55, "huang_rhys_factor": 22.7, "classical_barrier_to_nonradiative_capture_eV": 1.95, "emission_peak_if_radiative_eV": 3.13, "emission_width_at_300_K_eV": 0.7}}, "structure": {"cell": {"a": 6.386, "b": 8.251, "c": 9.391, "beta": 101.55}, "sites": [["Sr", "2a", 0.0192, 0, 0.2369], ["Sr", "2a", 0.4354, 0.6391, 0.4683], ["Sr", "2a", 0.4536, 0.1555, 0.9474], ["B", "2a", 0.0094, 0.3154, 0.4439], ["B", "2a", 0.0698, 0.6382, 0.1436], ["B", "2a", 0.1044, 0.8607, 0.9369], ["B", "2a", 0.1078, 0.0988, 0.6272], ["B", "2a", 0.27, 0.3782, 0.2101], ["B", "2a", 0.3289, 0.8543, 0.7334], ["O", "2a", 0.0135, 0.1935, 0.7277], ["O", "2a", 0.0518, 0.4772, 0.4487], ["O", "2a", 0.0779, 0.0367, 0.9571], ["O", "2a", 0.0881, 0.292, 0.1628], ["O", "2a", 0.136, 0.7843, 0.079], ["O", "2a", 0.1622, 0.2111, 0.5148], ["O", "2a", 0.1809, 0.7518, 0.6281], ["O", "2a", 0.2726, 0.5435, 0.2003], ["O", "2a", 0.2959, 0.8265, 0.8785], ["O", "2a", 0.3075, 0.0237, 0.692], ["O", "2a", 0.4518, 0.295, 0.2727], ["F", "2a", 0.3357, 0.4404, 0.9021], ["F", "2a", 0.3722, 0.9209, 0.3884]], "relaxed_in": "r²SCAN", "starting_structure": "a measured one from the Crystallography Open Database"}, "ground_state": {"method": "r²SCAN", "program": "our DFT code", "energy_above_hull_meV_per_atom": 0, "magnetic_order": "none"}, "notes_on_the_results": {"notes": ["Charges from +3 to −1 were calculated, in a supercell of 88 atoms whose images lie 10.2 Å apart. There, at one mean-value k-point, away from Γ, VASP relaxed 17 defect structures with PBEsol, and then, with r²SCAN, the best at each charge that the defect held. A relaxation stops, often at its first step in the second functional, once it is predicted to gain under 4 meV more in the first or 8 meV in the second, and that gain is counted. One that runs out of steps may have up to 50 meV left. The size correction (after Kumagai and Oba) uses a static permittivity of 7.3 to 8.6 by axis. Of two sites it is on the one that is lowest at a charge of −1, by 0.25 eV in PBEsol. Its other charges were started only there, and on another site its levels may differ.", "Aligned by the mean electrostatic potential, HSE06's valence-band top lies 0.88 eV below r²SCAN's, and its conduction-band bottom 0.27 eV above r²SCAN's, whose gap is 6.10 eV with the supercell's settings. Unless it is said below, a deep level stays put while those edges move, so its depth changes by that edge's shift.", "The formation energies and levels are from single points in our DFT code with r²SCAN, at the same k-point, on the structures that VASP relaxed: the perfect cell's and the defect's at charges of +3, +2, +1, 0 and −1. The elements' energies are our DFT code's too, as the chemical potentials are. The structures, the spins, the orbitals that decide which states count and the relaxation that follows a capture are VASP's. So are r²SCAN's own gap and band edges above, and the energy by which the perfect crystal traps a carrier, which therefore compares only roughly with the energies here.", "At a charge of −1, it has 5 Sr at 2.85 to 3.43 Å, 4 O at 3.09 to 3.47 Å and 1 F at 3.10 Å, where F had 3 Sr at 2.43 to 2.50 Å and 3 O at 3.20 to 3.40 Å, and lies 1.1 Å off the site. At a charge of 0, with one unpaired electron and 76% of the atoms' spin on one S, it has 4 O at 2.73 to 3.32 Å, 4 Sr at 2.93 to 3.15 Å and 1 F at 3.05 Å, where F had 3 Sr at 2.43 to 2.50 Å and 2 O at 3.34 to 3.40 Å, and lies 1.1 Å off the site. At a charge of +1, it has 1 O at 1.78 Å, where F had 3 Sr at 2.43 to 2.50 Å (of which 3 Sr are now 2.88 to 3.80 Å away), and lies 1.6 Å off the site. At a charge of +2, with one unpaired electron and 57% of the atoms' spin on one S, it has 1 O at 1.65 Å, where F had 3 Sr at 2.43 to 2.50 Å (of which 3 Sr are now 2.97 to 3.93 Å away), and lies 1.7 Å off the site. At a charge of +3, it has 1 O at 1.60 Å and 1 F at 1.67 Å, where F had 3 Sr at 2.43 to 2.50 Å (of which 3 Sr are now 2.93 to 3.85 Å away), and lies 1.5 Å off the site, and one F atom has moved 1.0 Å towards the defect's site.", "At a charge of 0 the defect can capture an electron from the conduction-band bottom, which frees 4.39 eV. The atoms then move, by 4.9 amu^½ Å in mass-weighted distance, and give 1.26 eV to phonons, so the emission peaks at 3.13 eV. Of that relaxation, 0.50 eV is the correction for the cell's size, mostly for the ions' polarisation beyond it. The motion and its forces are only those within the cell. By the forces that set off that motion, the phonons' mean energy is 55 meV, and so the Huang–Rhys factor is 23. That makes the band 0.62 eV wide at half its height in the cold, and 0.70 eV at 300 K. The two states' parabolas cross 2.0 eV up, which is the classical barrier to capture without light. Any error in HSE06's gap passes into these energies. Stiff modes rule the phonons' mean energy, so the Huang–Rhys factor is a lower bound. The electron is taken from its band's edge, though by this method it first traps itself in this crystal, by perhaps 1.57 eV, which would lower the zero-phonon line by as much. In our tests in GaN, this method's emission peaks were 0.15 to 0.9 eV too low.", "F₂ and O₂ are taken as no richer than at 1000 K and 1 bar, and all else is at 0 K. With the Fermi level near enough to the valence-band top, or less than 2.77 eV below the conduction-band bottom, its energy is below zero, so it would form until it had pushed the Fermi level back.", "The size correction reaches 2.6 eV, so the energy at a charge of +3 is less sure. The level (+3/+2) lies inside r²SCAN's own valence band, and would leave the gap if it moved with that edge to HSE06's. By this method, the last hole at a charge of +3 and +2 is bound hardly more deeply, if at all, than one that traps itself in the perfect crystal, which gains 1.10 eV with its self-interaction avoided. So it may belong or pass to the host, and those charges may not be stable. Only the nearest neighbours are listed, so longer bonds may be left out. HSE06 often makes so wide a gap too narrow, by a few tenths of an eV or, in the widest, by over 2 eV, so levels may lie further from one edge or both than is given, and one just inside the true gap may be missed. The edges' error also passes into the formation energies of charged states, and of those with a shallow or localised carrier.", "With two or more holes, this defect may have a lower structure than the search found, since the atoms around it can then bond or move in more ways than were tried. So the values that this is likeliest to change aren't given, and the others are for the structures that were found."]}, "run_times": {"this_property": ["Our DFT code, r²SCAN single point (44 atoms, 24 k-points): 37 s on 4 vCPUs (Intel Xeon 6975P-C).", "Our DFT code, HSE06 single point (44 atoms, 12 k-points): 64 s on 16 vCPUs (AMD EPYC).", "Our DFT code, r²SCAN single point with band energies (44 atoms, 36 k-points, bands at 4 k-points): 10 s on 16 vCPUs (AMD EPYC).", "Our DFT code, r²SCAN DFPT Γ-point phonons, permittivity and Born charges with their ground state (44 atoms, 24 k-points, further k-points of its own for the field's response): 3.6 min on 16 vCPUs (AMD EPYC).", "pydefect, finite-size charge corrections, 20 runs: 2 to 3 s each on 4 vCPUs, summing to 45 s.", "Our DFT code, r²SCAN single point, 6 runs (88 atoms, 1 k-point): from 39 s (charged cell) to 1.8 min (spin-polarised) on 4 vCPUs (Intel Xeon), summing to 6.0 min.", "Its runs, timed or not, include those on the perfect crystal, and any on an element, but not those behind its hull of competing phases."]}}